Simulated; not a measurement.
{"title": "The residual resistivity of RuAl (CsCl type) with W on sites of Al, 11.8 for each 100 of all its sites, which is 24% of its Al sites", "composition, at.%": {"Ru": 50.0, "Al": 38.2, "W": 11.8}, "the perfect crystal": "RuAl (CsCl type), Pm-3m (221)", "series": ["The residual resistivity of RuAl (CsCl type) with W on sites of Al", "The residual resistivity of RuAl (CsCl type) with defects, about 12 for each 100 of all the crystal's sites", "The residual resistivity of aluminides with W on sites of Al, about 12 for each 100 of all the crystal's sites"], "method": "The Kubo–Greenwood formula, summed by our own script on the levels and velocities of plane-wave PAW DFT in VASP 6.6.1, in r²SCAN, PBEsol and LDA, all on structures that PBEsol relaxed at 400 eV on 2×2×2 k-points. Each method has one self-consistent run on each cell, on 8 other inequivalent k-points, at 400 eV, with a Gaussian smearing of 0.1 eV and the PBE PAW datasets Al, Ru and W. The runs have no spin, and no moments were tried. A periodic cell conducts perfectly by itself, so each one's conductivity, as a mean over directions, was summed with an added scattering rate η of 0.1 to 0.5 eV (a Lorentzian's half width), and fitted to 1/(ρ + aη) + cη. The result is the cells' mean ρ, and the extrapolation is our own. The atoms are at rest, so it leaves out phonons, as well as grain boundaries, surfaces, spin–orbit coupling and localisation beyond the cell.", "structures found by": "Three supercells of different shapes each had 106 Ru and 106 Al sites. In each, 25 random Al atoms were replaced by W. Each cell was shaken and relaxed on the learned potential PET-MAD, and PBEsol then relaxed its atoms and its cell. The disorder is frozen in, and wasn't annealed. We didn't calculate whether the crystal would hold so much, or would hold it in this form, so a real film may instead have other defects, clusters or a second phase.", "our tests": "We compared about 680 of our results with about 3 defects for each 100 sites, in PBEsol, with the dilute limit by another method and program, which they needn't match exactly. In hosts with ample carriers, about 530 defects with no spin gave a median of 0.99 times that limit, with four fifths between 0.78 and 1.22 times, and all between 0.3 and 2.5. Another 70 weak scatterers, whose limit is under 5 µΩ·cm, gave 0.8 to 2.3 times, and 34 that were run with spin 0.2 to 1.9. In semimetals and other hosts with few carriers, 46 gave 0.1 to 3.3 times. That leaves out the cases that we call unresolved and ten whose guests lay in another place, and no larger amount was compared. The functionals share these errors, so their spread is no bound on them.", "lab check": "This method narrowly passed its lab check on crystals. r²SCAN (or PBEsol, for three with moments) was off by a factor of 1.32 on average, where our limit for passing is 1.35, against the measured residual resistivities of 21 crystals with 2 to 26% of vacancies or solutes. It gave 0.6 to 1.3 times the measured value, but 3.5 times for one nitride whose perfect crystal is unstable. It put in the right order all ten pairs that differ only in amount, and whose measured values differ by over 20%. None had interstitials or exchanged atoms, and none was of NiAl, TiN, Ru, Mo, Rh or Ir.", "results": {"r²SCAN": {"the residual resistivity, in µΩ·cm": 134, "the same from each cell alone, µΩ·cm": [145, 109, 147], "the same from η of 0.2 to 0.6 eV, µΩ·cm": 137, "the same for the perfect crystal, which should give zero, µΩ·cm": 0.2, "states at the Fermi level, per eV and atom": 0.29, "the perfect crystal's states there": 0.78}, "PBEsol": {"the residual resistivity, in µΩ·cm": 122, "the same from each cell alone, µΩ·cm": [129, 107, 130], "the same from η of 0.2 to 0.6 eV, µΩ·cm": 126, "the same for the perfect crystal, which should give zero, µΩ·cm": 0.2, "states at the Fermi level, per eV and atom": 0.33, "the perfect crystal's states there": 0.81}, "LDA": {"the residual resistivity, in µΩ·cm": 122, "the same from each cell alone, µΩ·cm": [129, 108, 130], "the same from η of 0.2 to 0.6 eV, µΩ·cm": 126, "the same for the perfect crystal, which should give zero, µΩ·cm": 0.2, "states at the Fermi level, per eV and atom": 0.33, "the perfect crystal's states there": 0.81}}, "the methods' range, as % of their mean": 10, "the resistivity over the number of defects for each 100 of all the sites, µΩ·cm": {"r²SCAN": 11, "PBEsol": 10, "LDA": 10}, "the relaxed cells, in PBEsol": {"density, g/cm³": 10.1, "the perfect crystal's density, g/cm³": 8.06, "swelling over the perfect crystal with as many sites, % by volume (unsure by 0.5 points or more)": 2.7, "the largest principal strain of any cell against the perfect crystal, at equal volumes, % (unsure by up to 2 points)": 0.1, "rms move of the atoms from their sites, Å": 0.05, "shortest and typical distance from an atom of the first element to the nearest of the second, Å": {"W–W": [3.01, 3.1], "W–Al": [2.86, 2.95], "W–Ru": [2.47, 2.53], "Al–Al": [2.89, 2.95], "Al–Ru": [2.53, 2.57], "Ru–Ru": [2.94, 2.98]}}, "the first cell": {"vectors, Å": [[-0.006, -12.019, 6.013], [2.995, -6.001, -12.012], [15.018, 3.013, 3.008]], "atoms, Å": [["Al", 4.53, -10.55, -7.55], ["Al", 4.52, -16.48, -4.46], ["Al", 4.54, -13.52, -4.51], ["Al", 4.5, -10.48, -1.45], ["Al", 4.48, -10.49, 1.49], ["Al", 4.45, -10.47, 4.5], ["Al", 4.51, -7.51, -4.48], ["Al", 4.5, -7.56, -1.45], ["Al", 4.46, -7.55, 1.48], ["Al", 4.48, -7.53, 4.48], ["Al", 4.51, -4.51, -7.53], ["Al", 4.5, -4.53, 1.52], ["Al", 7.48, -10.53, -7.53], ["Al", 4.48, -13.5, 1.51], ["Al", 4.49, -1.48, 1.51], ["Al", 7.5, -16.49, -4.5], ["Al", 7.47, -13.53, -4.49], ["Al", 7.54, -13.52, -1.5], ["Al", 7.54, -10.52, -4.51], ["Al", 7.51, -10.47, -1.48], ["Al", 7.52, -10.46, 1.5], ["Al", 7.54, -7.5, -7.55], ["Al", 7.52, -7.52, -1.44], ["Al", 7.51, -7.52, 1.53], ["Al", 7.47, -7.52, 4.47], ["Al", 7.49, -4.5, -7.52], ["Al", 7.52, -4.51, -1.45], ["Al", 7.52, -4.52, 1.48], ["Al", 7.53, -1.49, -1.47], ["Al", 10.51, -7.49, -7.53], ["Al", 10.52, -16.5, -4.48], ["Al", 10.51, -13.52, -1.5], ["Al", 10.47, -10.5, -4.51], ["Al", 10.53, -10.48, 1.53], ["Al", 10.54, -10.48, 4.5], ["Al", 10.53, -7.49, -4.52], ["Al", 10.53, -7.48, -1.45], ["Al", 10.54, -7.49, 1.49], ["Al", 10.49, -7.51, 4.46], ["Al", 13.51, -13.53, -4.47], ["Al", 10.53, -4.5, -7.54], ["Al", 10.56, -4.53, -4.5], ["Al", 10.53, -4.54, -1.48], ["Al", 10.5, -4.54, 1.48], ["Al", 10.5, -4.53, 4.5], ["Al", 10.53, -1.49, -1.48], ["Al", 10.51, -1.49, 1.49], ["Al", 13.46, -7.49, -7.5], ["Al", 10.49, 1.54, 1.49], ["Al", 13.48, -13.52, -1.47], ["Al", 13.5, -10.46, -1.48], ["Al", 13.49, -10.47, 1.53], ["Al", 13.52, -10.45, 4.52], ["Al", 13.46, -7.47, -4.54], ["Al", 13.48, -7.48, -1.48], ["Al", 13.49, -7.49, 1.58], ["Al", 13.51, -7.51, 4.48], ["Al", 13.52, -7.51, 7.53], ["Al", 13.48, -4.5, -7.5], ["Al", 13.45, -4.52, -4.51], ["Al", 13.46, -4.53, -1.46], ["Al", 13.47, -4.54, 1.54], ["Al", 13.51, -4.53, 4.48], ["Al", 13.5, -1.52, -4.48], ["Al", 13.47, -1.49, -1.51], ["Al", 16.51, -4.47, -7.5], ["Al", 16.49, -13.52, -1.51], ["Al", 16.48, -10.47, 1.53], ["Al", 1.49, -13.47, 1.49], ["Al", 16.5, -7.51, -1.48], ["Al", 1.48, -10.51, -1.47], ["Al", 1.51, -10.5, 1.45], ["Al", 1.51, -10.5, 4.52], ["Al", 16.49, -4.49, -4.53], ["Al", 1.49, -7.56, -1.47], ["Al", 1.51, -7.56, 1.52], ["Al", 4.55, -13.53, -7.51], ["Al", 1.48, -4.5, -1.47], ["Al", 1.52, -4.52, 1.51], ["Al", 1.49, -1.45, -1.5], ["Al", 4.51, -7.47, -10.53], ["Ru", 17.97, -8.99, -6.0], ["Ru", 3.0, -18.0, -5.96], ["Ru", 2.97, -14.99, -5.96], ["Ru", 2.98, -15.0, -2.97], ["Ru", 2.97, -12.0, -6.01], ["Ru", 3.02, -12.01, -3.02], ["Ru", 3.03, -12.05, -0.02], ["Ru", 3.01, -12.04, 3.0], ["Ru", 3.0, -9.01, -9.01], ["Ru", 3.02, -9.0, -6.03], ["Ru", 3.02, -9.02, -3.03], ["Ru", 2.99, -9.02, -0.03], ["Ru", 2.98, -9.04, 3.0], ["Ru", 2.99, -5.99, -8.98], ["Ru", 2.99, -6.02, -5.99], ["Ru", 2.99, -6.01, -3.02], ["Ru", 2.96, -6.01, -0.02], ["Ru", 2.99, -6.01, 2.98], ["Ru", 3.0, -3.04, -6.01], ["Ru", 3.0, -3.03, -3.01], ["Ru", 2.99, -2.99, -0.02], ["Ru", 3.01, 0.01, 0.02], ["Ru", 5.99, -15.01, -5.97], ["Ru", 5.98, -14.99, -2.94], ["Ru", 6.0, -11.98, -5.98], ["Ru", 6.02, -11.98, -2.97], ["Ru", 6.03, -12.04, 0.02], ["Ru", 6.01, -12.03, 3.02], ["Ru", 6.0, -8.99, -9.02], ["Ru", 6.0, -8.97, -6.02], ["Ru", 6.02, -8.99, -3.02], ["Ru", 6.02, -9.02, 0.0], ["Ru", 5.99, -9.03, 3.01], ["Ru", 6.0, -9.02, 6.02], ["Ru", 6.0, -5.98, -9.0], ["Ru", 6.0, -6.01, -5.98], ["Ru", 5.99, -5.99, -3.0], ["Ru", 5.99, -6.01, 0.0], ["Ru", 5.98, -6.02, 2.98], ["Ru", 6.01, -3.02, -5.97], ["Ru", 6.0, -3.01, -2.99], ["Ru", 5.98, -2.98, -0.02], ["Ru", 6.01, -3.01, 2.97], ["Ru", 6.01, 0.01, -0.01], ["Ru", 8.99, -15.01, -2.98], ["Ru", 9.0, -12.02, -6.0], ["Ru", 9.01, -11.99, -2.97], ["Ru", 9.02, -12.03, 0.03], ["Ru", 9.01, -12.03, 3.0], ["Ru", 8.99, -9.01, -6.04], ["Ru", 9.02, -8.99, -3.0], ["Ru", 9.03, -9.02, 0.01], ["Ru", 9.01, -9.02, 3.01], ["Ru", 9.01, -8.98, 6.01], ["Ru", 9.01, -5.99, -9.03], ["Ru", 8.98, -5.99, -6.01], ["Ru", 8.98, -6.01, -3.0], ["Ru", 8.99, -6.02, 0.01], ["Ru", 8.99, -6.01, 3.02], ["Ru", 8.99, -3.0, -5.98], ["Ru", 9.0, -3.0, -3.0], ["Ru", 9.01, -2.98, 0.0], ["Ru", 9.02, -3.01, 3.0], ["Ru", 9.02, 0.04, -0.03], ["Ru", 12.0, -14.99, -3.0], ["Ru", 11.99, -12.03, -5.99], ["Ru", 12.01, -12.01, -3.0], ["Ru", 12.01, -12.0, 0.0], ["Ru", 12.02, -12.01, 3.02], ["Ru", 12.0, -9.04, -6.03], ["Ru", 12.01, -9.02, -3.0], ["Ru", 12.03, -9.0, 0.0], ["Ru", 11.99, -9.0, 3.02], ["Ru", 11.99, -8.97, 6.02], ["Ru", 12.03, -6.0, -9.04], ["Ru", 11.99, -6.01, -6.04], ["Ru", 12.01, -6.03, -3.0], ["Ru", 12.03, -6.01, 0.03], ["Ru", 11.98, -5.98, 3.05], ["Ru", 11.98, -5.99, 6.04], ["Ru", 11.98, -2.98, -6.0], ["Ru", 12.01, -3.01, -2.97], ["Ru", 12.01, -2.99, 0.03], ["Ru", 11.99, -2.97, 3.04], ["Ru", 12.03, 0.05, 0.02], ["Ru", 12.02, 0.02, 3.0], ["Ru", 14.99, -15.01, -2.97], ["Ru", 14.98, -11.98, -2.97], ["Ru", 14.99, -12.01, 0.01], ["Ru", 15.02, -12.04, 3.02], ["Ru", 15.0, -9.0, -5.99], ["Ru", 15.01, -9.0, -3.04], ["Ru", 15.02, -8.99, -0.02], ["Ru", 15.02, -9.02, 3.0], ["Ru", 15.02, -8.99, 6.03], ["Ru", 15.02, -6.02, -6.03], ["Ru", 15.01, -6.01, -3.01], ["Ru", 15.02, -6.0, 0.0], ["Ru", 15.0, -5.98, 3.02], ["Ru", 15.0, -6.01, 6.03], ["Ru", 14.99, -3.0, -5.99], ["Ru", 15.03, -3.03, -2.97], ["Ru", 15.03, -3.0, 0.01], ["Ru", 15.0, -2.97, 3.0], ["Ru", 15.02, 0.01, 0.03], ["Ru", 15.0, 0.02, 3.01], ["W", 4.52, -13.47, -1.51], ["W", 4.57, -10.52, -4.49], ["W", 4.56, -7.51, -7.6], ["W", 4.5, -4.5, -4.5], ["W", 4.48, -4.57, -1.37], ["W", 4.46, -1.4, -1.45], ["W", 7.52, -10.45, 4.51], ["W", 7.57, -7.58, -4.51], ["W", 10.46, -13.54, -4.48], ["W", 7.63, -4.53, -4.48], ["W", 7.49, -4.55, 4.43], ["W", 7.51, -13.45, 1.53], ["W", 7.55, -1.48, 1.54], ["W", 10.53, -10.46, -1.45], ["W", 10.62, -1.5, -4.48], ["W", 13.42, -10.52, -4.52], ["W", 16.55, -10.6, -4.56], ["W", 13.46, -1.52, 1.44], ["W", 13.5, -1.5, 4.44], ["W", 13.48, 1.64, 1.51], ["W", 16.49, -10.5, -1.44], ["W", 16.49, -7.46, -4.5], ["W", 16.46, -4.61, -1.47], ["W", 16.45, -1.5, -4.58], ["W", 1.4, -4.49, -4.48]]}, "run_times": ["relaxations with the learned potential PET-MAD, and not DFT, 4 runs (212 atoms): 30 to 42 s each on 4 vCPUs (AMD EPYC).", "PBEsol relaxation, in VASP, 4 runs (212 atoms): 563 to 1,517 s each on 32 vCPUs (AMD EPYC, Intel Xeon).", "r²SCAN single point with optical matrix elements, in VASP, 6 runs (212 atoms): 1,900 to 3,479 s each on 32 vCPUs (AMD EPYC).", "PBEsol single point with optical matrix elements, in VASP, 6 runs (212 atoms): 965 to 2,119 s each on 32 vCPUs (AMD EPYC, Intel Xeon).", "LDA single point with optical matrix elements, in VASP, 6 runs (212 atoms): 1,204 to 2,055 s each on 32 vCPUs (AMD EPYC)."]}